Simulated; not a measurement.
{"formula": "BaCr6S8", "space_group": "R-3", "property": "relaxed structure and formation energy", "method": {"name": "r²SCAN", "program": "dft", "known_error": "On compounds other than oxides and halides in our tests, it missed measured formation enthalpies by 0.06 eV per atom and volumes by 1.6% on average. Its competing phases and elements may have used any of our builds. Put on one zero, their energies agreed within 0.13 meV per atom in nine of ten, but about one magnetic run in fifty ended in another state."}, "notes": ["A learned potential took the relaxation's first steps, and DFT finished it. No distortion of lower symmetry was looked for, except any that an order of spins or orbitals brings, so the crystal may be unstable against one.", "The hull is built from a list of measured and predicted phases of these elements, in the same method. Most of those were relaxed by a learned potential and then loosely by DFT, which in a few left the potential's cell as it was.", "In our tests the cohesive energies of 22 transition metals missed by 0.4 eV per atom on average, and a compound carries its elements' errors in proportion.", "A label such as S1 counts that element's sites, in the structure's order.", "The formation energy is relative to bcc Ba, antiferromagnetic bcc Cr and orthorhombic S₈.", "Our list of phases has no other structure of this formula, so none was compared.", "Its gap is called direct or indirect in the zone of the magnetic cell, which is twice as large as the crystal's primitive cell and folds its bands.", "r²SCAN can choose the wrong magnetic order, or give one to a crystal that really has none.", "r²SCAN puts the magnetic metals Cr, Fe and Co too low in energy beside many of their compounds, so this crystal's energy above the hull may be too high."], "caution": "Some of these results are doubtful; see the notes after them.", "values": {"formation_energy_eV_per_atom": -1.151, "energy_above_hull_meV_per_atom": 16, "cohesive_energy_eV_per_atom": 4.26, "band_gap_eV": 0.05, "gap_is_direct": false, "least_direct_gap_eV": 0.1, "density_g_per_cm3": 3.99, "volume_Å3_per_atom": 19.56, "magnetic_order": "antiferromagnetic", "kind_of_order_is_decided_in_this_method": true, "net_moment_μB_per_formula_unit": 0.0, "dimensions_of_bonding": 3, "is_polar": false, "nearest_neighbours_Å": {"Cr–S": 2.32, "Ba–S": 3.04}, "neighbours": {"Ba": "8 S (2 at 3.04 and 6 at 3.29 Å) [BaS₈ cube]", "Cr": "5 S at 2.32 to 2.45 Å and 4 Cr (2 at 2.96 and 2 at 2.99 Å) [CrS₅ square pyramid]", "S1": "3 Cr at 2.32 Å and 1 Ba at 3.04 Å", "S2": "4 Cr (2 at 2.41, 1 at 2.44 and 1 at 2.45 Å) and 1 Ba at 3.29 Å"}, "lowest_mixture_of_other_formulas": [{"formula": "BaCr10S16", "space_group": "P-1", "share_of_atoms": 0.6, "formation_energy_eV_per_atom": -1.179, "structure_is_from": "the Materials Project"}, {"formula": "BaCr2S4", "space_group": "Pmmn", "share_of_atoms": 0.311, "formation_energy_eV_per_atom": -1.477, "structure_is_by_analogy": true}, {"formula": "Cr", "share_of_atoms": 0.089}], "energy_above_that_mixture_meV_per_atom": 16}, "structure": {"cell": {"a": 9.369, "c": 11.581}, "sites": [["Ba", "3a", 0, 0, 0], ["Cr", "18f", 0.0158, 0.1919, 0.3963], ["S", "6c", 0, 0, 0.2623], ["S", "18f", 0.0278, 0.3073, 0.584]], "relaxed_in": "r²SCAN", "before_relaxation": {"source": "a calculated one from the Alexandria database", "space_group": "R-3", "cell": {"a": 8.974, "c": 11.384}, "sites": [["Ba", "3a", 0, 0, 0], ["Cr", "18f", 0.0071, 0.1644, 0.4096], ["S", "6c", 0, 0, 0.2599], ["S", "18f", 0.0161, 0.308, 0.5833]]}}, "notes_on_the_results": {"notes": ["Through its 8 S, Ba shares edges with 6 Cr, and corners with 18 Cr. Through its 5 S, Cr shares edges with 1 Ba and 5 Cr, and corners with 3 Ba and 4 Cr (Cr–S–Cr 127 to 140°).", "In its magnetic order, a distortion strains the crystal by up to 0.8% and shifts atoms by up to 0.06 Å, which is averaged out in the structure that is given. Before that averaging, 1/3 of Cr has 5 S at 2.33 to 2.44 Å, 1/3 has 5 S at 2.32 to 2.47 Å and 1/3 has 5 S at 2.32 to 2.53 Å.", "Calculated moments can open a gap as narrow as this crystal's in one that is really a metal, as r²SCAN's do in TaSe₂, though a real gap may also be wider."]}, "run_times": {"relaxation_and_ground_state": ["The learned potential PET-OMat, first guess at the structure, which DFT may not use (15 atoms): 8 s on 4 vCPUs (AMD EPYC).", "r²SCAN single point, 2 runs (15 atoms): 13 s (196 k-points, light settings) and 18 s (50 k-points, spin-polarised) on 4 vCPUs (AMD EPYC).", "r²SCAN single point, 34 runs (spin-polarised): from 7 s (15 atoms, 128 k-points) to 96 s (30 atoms, 210 k-points) on 16 vCPUs (AMD EPYC), summing to 14 min.", "r²SCAN relaxation, 10 runs (spin-polarised): from 23 s (15 atoms, 128 k-points, 6 steps) to 1.8 min (15 atoms, 81 k-points, 16 steps) on 16 vCPUs (AMD EPYC), summing to 8.2 min.", "r²SCAN single point, 3 runs (15 atoms, 196 k-points, spin-polarised, light settings): 91 s to 8.6 min each on 16 vCPUs (AMD EPYC), summing to 17 min.", "r²SCAN single point with band energies, 2 runs (30 atoms, 210 k-points, spin-polarised): 98 s (bands at 29 k-points) and 2.4 min (bands at 229 k-points) on 16 vCPUs (AMD EPYC).", "Together these used 12 vCPU-hours."]}}